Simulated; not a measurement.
{"series": "Capture at the (+1/0) level of interstitials in wurtzite GaN", "what_changes": "the atom that is put in", "about": "These values are gathered from the members' own records, and the series may have further members that aren't given here. A pair of members is compared in the methods that have both. The methods disagree on it if two put it in opposite orders, each by more than any stated margin, and it's otherwise too close to tell if one is within that margin. Signs are counted likewise. A percentage is null where the mean size is within the margin. Agreement between methods doesn't show that they're right.", "quantities": [{"quantity": "the level above the valence band, in eV", "methods_and_checks": ["DFT, in supercells of 120 to 224 sites, with the screened hybrid HSE06, r²SCAN with 1/ε∞ of exact exchange (DD-r²SCAN), the middle-range hybrid HISS and plain r²SCAN. Each has its own band edges and its own curves, along the line between the two charges' minima. A small v is a vacancy. HSE06's levels passed their lab check, missing 55 measured ones, mostly in Si, Ge and GaN, by 0.13 eV on average (10% of the gap), while HISS's and r²SCAN's failed it. HSE06's differences within a host missed by 0.14 eV, nearly their own mean size, its only three in oxides were about 0.4 eV too shallow, and no gate oxide or silicon nitride was checked."], "members": [{"member": "N_i", "HSE06": 2.0, "DD-r²SCAN": 2.28, "HISS": 2.39, "r²SCAN": 1.49}, {"member": "O_i", "note": "Its own record has further notes."}, {"member": "F_i", "note": "0 is never the stable charge. Its own record has further notes.", "HSE06": 0.78, "DD-r²SCAN": 0.77, "r²SCAN": 0.04}, {"member": "Ni_i", "HSE06": 2.38, "DD-r²SCAN": 2.65, "HISS": 2.9, "r²SCAN": 1.47}, {"member": "Rh_i", "note": "Its own record has further notes.", "DD-r²SCAN": 2.29, "HISS": 2.52}, {"member": "W_i", "note": "Its own record has further notes.", "HSE06": 2.76, "DD-r²SCAN": 3.04, "HISS": 3.2, "r²SCAN": 2.24}, {"member": "Ir_i", "note": "Its own record has further notes.", "HSE06": 2.24, "DD-r²SCAN": 2.39, "HISS": 2.59, "r²SCAN": 1.63}, {"member": "Pt_i", "DD-r²SCAN": 1.39, "HISS": 1.52, "r²SCAN": 0.71}]}, {"quantity": "the mean of the two charges' relaxation energies, in eV", "methods_and_checks": ["DFT, in supercells of 120 to 224 sites, with the screened hybrid HSE06, r²SCAN with 1/ε∞ of exact exchange (DD-r²SCAN), the middle-range hybrid HISS and plain r²SCAN. Each has its own band edges and its own curves, along the line between the two charges' minima. A small v is a vacancy. These missed their lab check: 20 in HSE06, mostly in GaN, were too large by 0.17 eV on average (53% of their mean), as an offset and not a factor, though changes within a host were good to 28%."], "members": [{"member": "N_i", "HSE06": 0.95, "DD-r²SCAN": 0.97, "HISS": 0.99, "r²SCAN": 0.88}, {"member": "O_i", "note": "Its own record has further notes. r²SCAN's rests on an extended curve."}, {"member": "F_i", "note": "0 is never the stable charge. Its own record has further notes. HSE06's, DD-r²SCAN's and r²SCAN's rest on an extended curve. In r²SCAN the relaxation energy of F_i(+1) is from a calculated point that the curves leave out, where the carrier has partly spread.", "HSE06": 2.66, "DD-r²SCAN": 2.66}, {"member": "Ni_i", "HSE06": 0.82, "DD-r²SCAN": 0.85, "HISS": 0.93, "r²SCAN": 0.68}, {"member": "Rh_i", "note": "Its own record has further notes. DD-r²SCAN's rests on an extended curve.", "DD-r²SCAN": 1.41, "HISS": 1.45}, {"member": "W_i", "note": "Its own record has further notes.", "HSE06": 0.54, "DD-r²SCAN": 0.54}, {"member": "Ir_i", "note": "Its own record has further notes.", "HSE06": 1.08, "DD-r²SCAN": 1.09, "HISS": 1.21, "r²SCAN": 1.0}, {"member": "Pt_i", "DD-r²SCAN": 0.7, "HISS": 0.79}]}, {"quantity": "the classical barrier to capturing an electron, in eV, where the level is in the gap and the curves give one under 2.5", "methods_and_checks": ["DFT, in supercells of 120 to 224 sites, with the screened hybrid HSE06, r²SCAN with 1/ε∞ of exact exchange (DD-r²SCAN), the middle-range hybrid HISS and plain r²SCAN. Each has its own band edges and its own curves, along the line between the two charges' minima. A small v is a vacancy. These missed their lab check: half of 16 in HSE06 were 0.12 to 2.3 eV where the measured activation energy is under 0.09, so a high one doesn't show that the real capture is slow."], "members": [{"member": "N_i", "note": "HSE06's and r²SCAN's rest on an extended curve.", "HSE06": 0.04, "r²SCAN": 0.0}, {"member": "O_i", "note": "Its own record has further notes. HSE06's is not found, as the level stops moving."}, {"member": "F_i", "note": "0 is never the stable charge. Its own record has further notes. DD-r²SCAN's rests on an extended curve.", "HSE06": 0.09, "DD-r²SCAN": 0.04, "r²SCAN": 0.04}, {"member": "Ni_i", "note": "HSE06's, DD-r²SCAN's and HISS's rest on an extended curve.", "HSE06": 0.0, "DD-r²SCAN": 0.05, "HISS": 0.06}, {"member": "Rh_i", "note": "Its own record has further notes.", "HISS": 0.08}, {"member": "W_i", "note": "Its own record has further notes.", "HSE06": 0.0, "DD-r²SCAN": 0.0, "HISS": 0.04, "r²SCAN": 0.08}, {"member": "Ir_i", "note": "Its own record has further notes."}, {"member": "Pt_i"}]}, {"quantity": "the classical barrier to capturing a hole, in eV, where the level is in the gap and the curves give one under 2.5", "methods_and_checks": ["DFT, in supercells of 120 to 224 sites, with the screened hybrid HSE06, r²SCAN with 1/ε∞ of exact exchange (DD-r²SCAN), the middle-range hybrid HISS and plain r²SCAN. Each has its own band edges and its own curves, along the line between the two charges' minima. A small v is a vacancy. These missed their lab check: half of 16 in HSE06 were 0.12 to 2.3 eV where the measured activation energy is under 0.09, so a high one doesn't show that the real capture is slow."], "members": [{"member": "N_i", "note": "HSE06's, DD-r²SCAN's and r²SCAN's rest on an extended curve.", "r²SCAN": 0.08}, {"member": "O_i", "note": "Its own record has further notes. DD-r²SCAN's, HISS's and r²SCAN's rest on an extended curve.", "HSE06": 0.0, "DD-r²SCAN": 0.0}, {"member": "F_i", "note": "0 is never the stable charge. Its own record has further notes."}, {"member": "Ni_i", "note": "HSE06's, DD-r²SCAN's, HISS's and r²SCAN's rest on an extended curve."}, {"member": "Rh_i", "note": "Its own record has further notes. HSE06's, DD-r²SCAN's and HISS's rest on an extended curve."}, {"member": "W_i", "note": "Its own record has further notes. HSE06's is over 2.5. r²SCAN's rests on an extended curve."}, {"member": "Ir_i", "note": "Its own record has further notes. HSE06's and DD-r²SCAN's rest on an extended curve."}, {"member": "Pt_i", "note": "DD-r²SCAN's, HISS's and r²SCAN's rest on an extended curve.", "r²SCAN": 0.02}]}]}